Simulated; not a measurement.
{"formula": "Na8OBr3Cl3", "space_group": "R-3m", "property": "spin–orbit splittings at the band edges", "method": {"name": "r²SCAN with spin–orbit coupling", "program": "dft", "known_error": "In our tests on 11 semiconductors with no atom heavier than tellurium, r²SCAN's split-off energies were typically 5% under the measured ones (in Carrier and Wei, arXiv:cond-mat/0403409), while its gaps are usually too narrow, and its spin splittings have had only one test against measurement (Sakano et al., arXiv:1205.3005)."}, "notes": ["The bands, and so the gap, were made self-consistent with spin–orbit coupling, with no atom moved.", "The crystal has an inversion, which with time reversal keeps every level twofold, so no band's spins are split.", "The remaining notes are on the crystal's structure and ground state.", "The gap in r²SCAN+rVV10 is typically 20 to 30% too narrow, by our tests."], "values": {"r²SCAN_gap_without_the_coupling_eV": 2.95, "r²SCAN_gap_with_the_coupling_eV": 2.95, "valence_top_at": "Γ", "conduction_bottom_at": "Γ", "valence_spin_splitting_meV": 0, "valence_spin_splitting_coefficient_α_eV_Å": 0, "conduction_spin_splitting_meV": 0, "conduction_spin_splitting_coefficient_α_eV_Å": 0}, "structure": {"cell": {"a": 7.945, "c": 19.981}, "sites": [["Na", "6c", 0, 0, 0.2552], ["Na", "18h", 0.1358, 0.8642, 0.0645], ["O", "3a", 0, 0, 0], ["Br", "9d", 0.5, 0, 0.5], ["Cl", "9e", 0.5, 0, 0]], "relaxed_in": "r²SCAN+rVV10", "starting_structure": "a calculated one from the Alexandria database"}, "ground_state": {"method": "r²SCAN+rVV10", "program": "dft", "energy_above_hull_meV_per_atom": 40, "magnetic_order": "none"}, "notes_on_the_results": {"notes": ["Without the coupling, the valence edge at Γ has three levels within 66 meV. With it, the second pair of levels there lies 61 meV lower than the first, and the third 79 meV lower. The closest fit to one threefold level has a split-off energy of 24 meV. That doesn't count as a value, since unrelated levels can fit so small an energy by chance.", "Without the coupling, the conduction edge isn't a threefold level that lies clear of the other bands, so it gets no split-off energy."]}, "run_times": {"this_property": ["r²SCAN single point, 2 runs (15 atoms): 4 s (3×3×3 k-mesh) and 7 s (5×5×5 k-mesh) on 4 vCPUs (AMD EPYC).", "r²SCAN single point with band energies, 2 runs (15 atoms, 3×3×3 k-mesh): 9 s (bands at 39 k-points) and 9 s (bands at 3 k-points) on 4 vCPUs.", "r²SCAN+SOC single point with band energies (15 atoms, 3×3×3 k-mesh, with a search for the band edges over many further k-points): 12 s on 16 vCPUs (Intel Xeon).", "Together these used 5.1 vCPU-minutes."]}}